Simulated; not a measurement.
{"what": "Decomposition of MoF4 in the gas", "formula": "MoF4", "about": "The first step by which one uncharged molecule falls into two, in the gas, which competes with atomic layer deposition. Routes of several steps, chains of radicals, reactions between molecules and those on surfaces weren't searched, and any of them can be far faster. The molecule is a precursor, a co-reactant or a possible by-product of a cycle that deposits a conductor, and may never have been made. Formulas show which atoms are joined, and no multiple bonds.", "method": {"program": "The DFT code, in Gaussian basis sets, with all electrons and scalar relativity (X2C), but for the values that are marked as in plane waves.", "search": "The learned potential OrbMol-v2 searched each species' shapes, conformers and spins. It also ranked the breaking of every bond outside a ring, and the usual eliminations, in which an atom or group moves through a ring of up to six to another that then leaves. It sought the saddles of up to six with low products. DFT followed the loss of each ligand from a metal, and what the potential found likeliest of the rest. Retro-ene steps, those that break two bonds of a ring, and most within one alkyl group weren't searched.", "structures": "The lowest few forms of each low spin, and the saddles, were relaxed in PBE0-D3(BJ), which also gave the harmonic vibrations. That used x2c-TZVPPall on C and H, and the energies' basis on other atoms.", "energies": "Single points on those structures, each with a search for lower electronic states, in x2c-TZVPPall (quadruple zeta from K on) with added diffuse functions, and with no counterpoise correction. Open shells are unrestricted, and so is a singlet where that lowers it. Each species has the spin that is lowest in ωB97M-V, which is the main method, and a saddle has the molecule's. ωB97M(2) is a double hybrid, which can fail badly for a partly filled d shell.", "CCSD(T)": "On restricted Hartree–Fock orbitals, in x2c-TZVPPall, plus MP2's change on going to x2c-QZVPPall with added diffuse functions. Hf to Hg instead have cc-pwCVTZ-PP and cc-pwCVQZ-PP, with core potentials. The valence is correlated, with any shells just under it. It isn't extrapolated to a complete basis.", "plane_waves": "Four functionals that are used on metals' surfaces are shown for comparison, and enter no rate. They are PAW single points on the same structures and spins, with 10 Å or more between periodic images, and cutoffs centred on 510 or 570 eV. RPBE has no dispersion, and optB88-vdW is close kin to rev-vdW-DF2, so their agreement shows little.", "thermal_terms": "An ideal gas of rigid rotors with unscaled harmonic vibrations, in one conformer. The entropy of modes under about 100 cm⁻¹ is damped by Grimme's formula. All the methods share these terms, and the spin–orbit shift.", "charges_and_bond_orders": "Intrinsic charges come from the DFT code's own form of intrinsic atomic orbitals, and bond orders are Wiberg–Mayer indices in similar orbitals.", "rates": "A channel with a saddle has transition-state theory's rate, with no tunnelling. One without is a rough ceiling, as no path was calculated: the equilibrium constant, times the rate at which its products would rejoin at every collision of hard spheres 5 Å across. That ceiling and kT/h cap every channel. A barrier to rejoining, a change of spin or the need to line up can make the real rate lower by powers of ten. Each is then slowed to 100 Pa of N2 by Lindemann and Hinshelwood's formula, with strong collisions and harmonic states. They're forward rates alone, and an error of 10 kJ/mol changes one 8-fold at 300 °C. The shared entropies' error can be tenfold too, and isn't in the spread."}, "check_against_measurements": "On 30 measured transition metals' bond enthalpies (nearly all to F, Cl or methyl, and none of them to Zr or Hf), ωB97M-V is off by a mean of 18 kJ/mol (4.8%), and passes the marks that were set beforehand. Against 5 measured rates of silanes' and aluminium alkyls' eliminations at high pressure, the rates were off by a mean factor of 18.1 in ωB97M-V, 19.8 in PBE0-D3(BJ) and 86.0 in r²SCAN-D4. As free-energy barriers, in ωB97M-V, 8 differences between them of over 0.2 eV (0.68 on average) were 29% off, and 100% had the right sign. So ωB97M-V missed our pass mark (tenfold, with differences under 50% off and 85% right in sign). No transition metal's rate was checked, nor the slowing at low pressure.", "searched": {"starts_of_the_molecule": 42, "channels_ranked_by_the_learned_potential": 2, "saddles_sought": 0, "saddles_that_it_found": 0}, "channels": [{"reaction": "MoF4 → MoF3 + F", "how": "a ligand leaves the metal", "products_less_the_molecule": {"enthalpy_at_298_K_kJ_per_mol": {"ωB97M-V": 435.5, "PBE0-D3(BJ)": 430.4, "r²SCAN-D4": 455.9, "ωB97M(2)": 437.8, "CCSD(T)": 426.5}, "agreement": "They agree on its sign, and span 29 kJ/mol, or 7% of ωB97M-V's.", "the_same_in_plane_waves": {"rev-vdW-DF2": 479.6, "r²SCAN+rVV10": 460.0, "optB88-vdW": 474.9, "RPBE": 442.7}, "spin–orbit_shift_within_those_kJ_per_mol (self-consistent two-component PBE0's)": -1.6, "PBE0-D3(BJ)_entropy_at_298_K_and_1_bar_J_per_mol_K": 128}, "ceiling_on_the_forward_rate_at_300_°C": {"log10_per_s_in_100_Pa_of_N2": {"ωB97M-V": -23.2, "PBE0-D3(BJ)": -22.8, "r²SCAN-D4": -25.0, "ωB97M(2)": -23.4, "CCSD(T)": -22.4}, "in_ωB97M-V": {"at_high_pressure": {"log10_per_s": -22.8, "Arrhenius_energy_kJ_per_mol": 437, "log10_of_the_prefactor_per_s": 17.0}, "log10_of_the_share_of_10_Pa_of_this_reactant_that_this_step_alone_would_split_at_equilibrium": -14.4}}}], "these_channels_together": {"conditions": "10 Pa of the vapour in 100 Pa of N2. In ωB97M-V at 300 °C the fastest is MoF4 → MoF3 + F, which has only a ceiling. It's for single molecules, with no oligomer counted.", "fastest_of_them_at_300_°C": "the same in every method", "log10_of_the_ceiling_on_the_forward_rate_per_s": {"100 °C": {"ωB97M-V": -44.2, "PBE0-D3(BJ)": -43.5, "r²SCAN-D4": -47.0, "ωB97M(2)": -44.5, "CCSD(T)": -43.0}, "200 °C": {"ωB97M-V": -31.4, "PBE0-D3(BJ)": -30.9, "r²SCAN-D4": -33.6, "ωB97M(2)": -31.7, "CCSD(T)": -30.4}, "300 °C": {"ωB97M-V": -23.2, "PBE0-D3(BJ)": -22.8, "r²SCAN-D4": -25.0, "ωB97M(2)": -23.4, "CCSD(T)": -22.4}, "400 °C": {"ωB97M-V": -17.6, "PBE0-D3(BJ)": -17.3, "r²SCAN-D4": -19.1, "ωB97M(2)": -17.8, "CCSD(T)": -17.0}}, "spread_across_methods_in_powers_of_ten": {"100 °C": 4.1, "200 °C": 3.2, "300 °C": 2.6, "400 °C": 2.1}, "°C_at_which_the_ceiling_on_the_forward_rate_reaches_0.01_per_s": {"ωB97M-V": "over 800", "PBE0-D3(BJ)": "over 800", "r²SCAN-D4": "over 800", "ωB97M(2)": "over 800", "CCSD(T)": "over 800"}, "°C_at_which_MoF4 → MoF3 + F_alone_would_split_1%_of_10_Pa_of_its_reactant_at_equilibrium": {"ωB97M-V": "over 800", "PBE0-D3(BJ)": "over 800", "r²SCAN-D4": "over 800", "ωB97M(2)": "over 800", "CCSD(T)": "over 800"}}, "species": [{"species": "MoF4", "spin_in_ωB97M-V": "triplet", "spins_relaxed_in_DFT": ["singlet", "triplet"], "other_low_spins'_electronic_energies_over_it_kJ_per_mol": {"broken-symmetry singlet": {"ωB97M-V": 34.7, "PBE0-D3(BJ)": 40.0, "r²SCAN-D4": 45.6, "ωB97M(2)": 36.7}}, "in_PBE0-D3(BJ)": {"ligands": [{"ligand": "F", "count": 4, "distances_Å": {"Mo–F": [1.848]}, "summed_bond_order": 0.82, "intrinsic_charge_e": -0.48}], "centre's_charge_e": {"intrinsic": 1.93, "Bader": 2.48}, "dipole_moment_D": 0.01, "highest_filled_level_eV": -7.46, "orbital_gap_eV": 4.89, "zero_point_energy_kJ_per_mol": 19.9, "entropy_at_298_K_J_per_mol_K": 343, "atoms_Å": "Mo 0.000 0.000 0.000; F -1.280 0.960 0.925; F -0.492 -1.780 -0.062; F 1.627 0.160 0.861; F 0.145 0.659 -1.720"}}, {"species": "MoF3", "spin_in_ωB97M-V": "quartet", "spins_relaxed_in_DFT": ["doublet", "quartet"], "other_low_spins'_electronic_energies_over_it_kJ_per_mol": {"broken-symmetry doublet": {"ωB97M-V": 59.5, "PBE0-D3(BJ)": 64.4, "r²SCAN-D4": 52.3, "ωB97M(2)": 64.7}}, "in_PBE0-D3(BJ)": {"ligands": [{"ligand": "F", "count": 3, "distances_Å": {"Mo–F": [1.852]}, "summed_bond_order": 0.8, "intrinsic_charge_e": -0.5}], "centre's_charge_e": {"intrinsic": 1.51, "Bader": 1.95}, "atoms_Å": "Mo 0.000 0.000 0.000; F 0.417 0.969 1.522; F -1.483 0.458 -1.011; F 1.065 -1.426 -0.511"}}, {"species": "F", "spin_in_ωB97M-V": "doublet"}], "relaxed_again_in_plane_waves": {"method": "From the same search, relaxed in rev-vdW-DF2 with the spin held, and with vibrations by finite differences. Its entropy is harmonic, at 1 bar, with softer modes raised to 50 cm⁻¹.", "species": [{"species": "MoF4", "in_rev-vdW-DF2": {"spin": "triplet", "entropy_at_298_K_J_per_mol_K": 357, "wavenumbers_cm⁻¹_(imaginary_as_negative)": "81 81 81 106 106 657 657 657 670"}, "other_low_spins'_electronic_energies_over_it_kJ_per_mol": {"singlet": {"rev-vdW-DF2": 34.1, "optB88-vdW": 36.4, "RPBE": 55.0}}, "the_singlet_was_relaxed_as_a_closed_shell_and_its_energy_has_opposed_spins_in": ["rev-vdW-DF2", "r²SCAN+rVV10", "optB88-vdW", "RPBE"]}]}, "run_times": ["search over shapes, conformers and spins, with the learned potential OrbMol-v2, 2 runs (4 to 5 atoms): 25 to 42 s each on 4 vCPUs (AMD EPYC, Intel Xeon).", "rev-vdW-DF2 relaxations and vibrations in plane waves, in the DFT code (5 atoms): 2,366 s on 8 vCPUs (AMD EPYC).", "single points in four functionals in plane waves, in the DFT code, 6 runs (1 to 5 atoms): 52 to 413 s each on 8 vCPUs (AMD EPYC).", "PBE0-D3(BJ) relaxations and vibrations, in the DFT code, 3 runs (1 to 5 atoms): 5 to 1,740 s each on 4 vCPUs (AMD EPYC).", "single points in four functionals, with PBE0's charges and bond orders, in the DFT code, 5 runs (1 to 5 atoms): 7 to 128 s each on 4 vCPUs (AMD EPYC).", "survey of the ways to fall apart, with the learned potential OrbMol-v2 (5 atoms): 28 s on 4 vCPUs (AMD EPYC).", "PBE0 single points without and with spin–orbit coupling, in the DFT code, 3 runs (2 to 5 atoms): 4 to 51 s each on 4 vCPUs (AMD EPYC).", "CCSD(T) in a triple-zeta basis, and MP2 in a quadruple-zeta one, in the DFT code, 2 runs (4 to 5 atoms): 64 to 145 s each on 8 vCPUs (AMD EPYC).", "CCSD(T) in a triple-zeta basis, and MP2 in a quadruple-zeta one, in the DFT code (1 atoms): 4 s on 4 vCPUs (AMD EPYC)."]}